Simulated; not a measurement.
{"formula": "Sr5MnS6", "space_group": "C2/m", "property": "phonon spectrum", "method": {"name": "harmonic phonons by finite displacements in r²SCAN+rVV10", "program": "The DFT code for the forces and phonopy 4.13 for the interpolation, with our own scripts for the force constants and sums", "known_error": "In our tests of r²SCAN on magnetic insulators, mostly with a U, the highest optical frequency at Γ, without any longitudinal shift, was typically 1% from the measured one and at worst 35% (17 crystals), and the entropy, which lacks the spins' part, up to 22% too low (4)."}, "notes": ["The force constants are from frozen waves at 6 distinct wavevectors, on a superlattice that is at least 14 Å across.", "The LO–TO splitting is from Born charges and ε∞ found by perturbation theory with PBEsol+U, on the crystal as relaxed in PBEsol+U, with a U of 3.9 eV on Mn, so the longitudinal modes and the highest frequency are less sure than the rest.", "The optical frequencies at Γ are without the shift of the longitudinal modes.", "The sums over the modes are given whether or not the crystal survives to each temperature, and leave out anharmonicity, thermal expansion and the spins' part.", "An instability between the calculated wavevectors could be missed, as could a weak one to a uniform strain.", "The Debye temperature is that of a Debye spectrum with the same mean frequency, and can lie far from the usual one, which rests on the sound waves.", "The dispersion's lines are in the reciprocal axes of the conventional cell, and run from Γ up to the wave that doubles the primitive cell. A point with * is interpolated, which is least sure for the lowest branches, and can make a real mode imaginary. At ζ = 0 the longitudinal modes have their shift for that direction.", "Wavevectors q are in the reciprocal axes of the conventional cell. After ≡ comes the shortest equivalent one.", "The remaining notes are on the crystal's structure and ground state.", "Without a U, the gap in r²SCAN+rVV10 of a compound with moments on an open d shell can be several times too narrow.", "r²SCAN+rVV10 can choose the wrong magnetic order, or give one to a crystal that really has none."], "values": {"has_imaginary_modes": false, "highest_frequency_cm-1": 300, "optical_frequencies_at_gamma_cm-1": [54, 65, 72, 101, 102, 108, 111, 112, 115, 119, 127, 128, 137, 143, 146, 150, 152, 153, 158, 188, 210, 219, 223, 225, 230, 231, 237, 240, 246, 247, 250, 254, 269], "highest_longitudinal_frequency_at_gamma_cm-1": 300, "frequencies_at_zone_boundary_cm-1": {"q = (1, 0, 0) ≡ (0, 1, 0)": [48, 66, 67, 76, 76, 81, 84, 89, 105, 106, 113, 114, 115, 119, 123, 127, 136, 144, 149, 153, 156, 170, 188, 216, 218, 227, 227, 229, 230, 238, 239, 247, 250, 265, 281, 287], "q = (0, 0, 1/2)": [53, 63, 66, 69, 82, 94, 94, 105, 108, 112, 114, 116, 119, 119, 121, 131, 133, 135, 149, 153, 157, 160, 183, 213, 220, 224, 228, 231, 234, 236, 245, 246, 250, 255, 288, 294], "q = (1/2, 1/2, 1/2)": [54, 63, 69, 71, 82, 82, 85, 90, 93, 94, 106, 109, 122, 124, 129, 130, 136, 146, 149, 155, 163, 167, 188, 218, 219, 223, 225, 228, 232, 236, 241, 246, 259, 263, 275, 275], "q = (1/2, 1/2, 0)": [55, 60, 66, 75, 76, 81, 98, 100, 102, 108, 108, 116, 122, 122, 125, 136, 142, 145, 151, 156, 160, 161, 166, 218, 221, 227, 228, 230, 232, 235, 240, 251, 255, 260, 278, 283], "q = (1, 0, 1/2) ≡ (0, 1, 1/2)": [57, 58, 71, 74, 82, 84, 86, 98, 98, 99, 105, 108, 125, 126, 127, 139, 147, 149, 150, 153, 157, 164, 168, 220, 222, 227, 227, 228, 230, 236, 239, 254, 263, 264, 265, 270]}, "dispersion_cm-1": {"(ζ, 0, 0)": {"ζ = 0": [0, 0, 0, 64, 65, 81, 102, 103, 108, 112, 113, 115, 119, 127, 128, 142, 143, 146, 150, 153, 158, 180, 190, 210, 219, 223, 227, 230, 231, 239, 246, 247, 250, 254, 269, 298], "ζ = 1/2*": [53, 61, 73, 75, 78, 82, 88, 100, 101, 109, 111, 114, 116, 123, 129, 130, 141, 148, 150, 155, 161, 161, 169, 218, 222, 225, 225, 229, 234, 236, 241, 252, 253, 263, 267, 291], "ζ = 1": [48, 66, 67, 76, 76, 81, 84, 89, 105, 106, 113, 114, 115, 119, 123, 127, 136, 144, 149, 153, 156, 170, 188, 216, 218, 227, 227, 229, 230, 238, 239, 247, 250, 265, 281, 287]}, "(0, ζ, 0)": {"ζ = 0": [0, 0, 0, 54, 72, 84, 101, 102, 108, 111, 113, 115, 119, 127, 128, 137, 146, 147, 150, 152, 153, 188, 192, 210, 219, 223, 225, 231, 237, 239, 240, 247, 250, 254, 269, 299], "ζ = 1/2*": [35, 38, 59, 64, 72, 81, 92, 95, 109, 110, 113, 114, 116, 118, 122, 129, 135, 143, 151, 158, 174, 178, 182, 216, 220, 222, 225, 227, 237, 237, 241, 245, 249, 266, 267, 295], "ζ = 1": [48, 66, 67, 76, 76, 81, 84, 89, 105, 106, 113, 114, 115, 119, 123, 127, 136, 144, 149, 153, 156, 170, 188, 216, 218, 227, 227, 229, 230, 238, 239, 247, 250, 265, 281, 287]}, "(0, 0, ζ)": {"ζ = 0": [0, 0, 0, 63, 65, 83, 102, 102, 108, 112, 113, 115, 119, 127, 128, 139, 143, 150, 152, 153, 158, 176, 193, 210, 219, 223, 228, 230, 231, 239, 246, 247, 250, 254, 269, 298], "ζ = 1/4*": [37, 38, 62, 64, 67, 82, 99, 102, 108, 109, 113, 116, 118, 120, 130, 135, 139, 149, 154, 156, 159, 164, 184, 213, 221, 223, 225, 230, 237, 239, 240, 249, 251, 253, 278, 297], "ζ = 1/2": [53, 63, 66, 69, 82, 94, 94, 105, 108, 112, 114, 116, 119, 119, 121, 131, 133, 135, 149, 153, 157, 160, 183, 213, 220, 224, 228, 231, 234, 236, 245, 246, 250, 255, 288, 294]}}, "density_of_states": {"bin_width_cm-1": 20, "percent_of_modes": [0, 1, 4, 9, 9, 12, 11, 10, 7, 1, 4, 16, 8, 5, 2]}, "mean_frequency_cm-1": 160, "mean_frequency_by_element_cm-1": {"Sr": 126, "Mn": 80, "S": 202}, "debye_temperature_of_the_mean_frequency_K": 307, "widest_gap_cm-1": 17, "branch_groups": [{"branches": 23, "range_cm-1": [0, 193], "kinetic_energy_percent": {"Sr": 59, "S": 28, "Mn": 13}}, {"branches": 13, "range_cm-1": [210, 300], "kinetic_energy_percent": {"S": 89, "Sr": 10}}], "zero_point_energy_meV_per_atom": 29.8, "vibrational_free_energy_meV_per_atom": {"50 K": 29, "100 K": 25, "200 K": 5, "298 K": -26, "600 K": -164, "1000 K": -407}, "vibrational_entropy_J_per_K_mol_atoms": {"50 K": 3.8, "100 K": 12.1, "200 K": 25.7, "298 K": 34.8, "600 K": 51.7, "1000 K": 64.3}, "isochoric_heat_capacity_J_per_K_mol_atoms": {"50 K": 7.8, "100 K": 16.3, "200 K": 22.0, "298 K": 23.5, "600 K": 24.6, "1000 K": 24.8}, "isochoric_specific_heat_at_298_K_J_per_g_K": 0.412, "mean_on_site_force_constant_N_per_m": {"Sr": 94, "Mn": 26, "S": 84}, "rms_displacement_along_one_axis_at_298_K_Å": {"Sr": 0.092, "Mn": 0.172, "S": 0.101}, "rms_displacement_along_one_axis_at_0_K_Å": {"Sr": 0.042, "Mn": 0.067, "S": 0.055}, "rms_displacement_by_axis_at_298_K_Å": {"Sr": {"a": 0.093, "b": 0.092, "c": 0.093}, "Mn": {"a": 0.163, "b": 0.178, "c": 0.167}, "S": {"a": 0.1, "b": 0.1, "c": 0.101}}}, "structure": {"cell": {"a": 7.214, "b": 12.503, "c": 7.204, "beta": 109.49}, "sites": [["Sr", "2a", 0, 0, 0], ["Sr", "4g", 0, 0.3324, 0], ["Sr", "4h", 0, 0.1664, 0.5], ["Mn", "2d", 0, 0.5, 0.5], ["S", "4i", 0.2661, 0, 0.7366], ["S", "8j", 0.2378, 0.3421, 0.7396]], "relaxed_in": "r²SCAN+rVV10", "starting_structure": "a calculated one from the Alexandria database"}, "ground_state": {"method": "r²SCAN+rVV10", "program": "dft", "energy_above_hull_meV_per_atom": 72, "magnetic_order": "antiferromagnetic"}, "notes_on_the_results": {"notes": ["The zone's boundary is listed only where a wave doubles the cell. The softest mode there has 77% of its kinetic energy on Mn and 16% on Sr. Mn moves furthest.", "The forces are those of its calculated antiferromagnetic order at 0 K.", "The remaining notes are on the crystal's structure and ground state.", "The spins lie 7.2 Å or more apart and hardly couple, so they would be paramagnetic at all but the lowest temperatures."]}, "run_times": {"this_property": ["r²SCAN+rVV10 single point, 100 runs (spin-polarised): from 10 s (24 atoms, 32 k-points) to 1.9 min (48 atoms, 16 k-points) on 16 vCPUs, summing to 61 min.", "PBEsol+U single point (24 atoms, 16 k-points, spin-polarised): 33 s on 4 vCPUs (Intel Xeon).", "PBEsol+U single point (24 atoms, 75 k-points, spin-polarised): 13 s on 16 vCPUs (AMD EPYC).", "PBEsol+U relaxation (24 atoms, 16 k-points, spin-polarised, 4 steps): 32 s on 16 vCPUs (Intel Xeon).", "PBEsol+U single point with band energies, 3 runs (24 atoms, 75 k-points, spin-polarised): from 12 s (bands at 10 k-points) to 38 s (bands at 53 k-points) on 16 vCPUs, summing to 84 s.", "PBEsol+U DFPT permittivity and Born charges with their ground state (24 atoms, 30 k-points, further k-points of its own for the field's response, spin-polarised): 1.9 min on 16 vCPUs (Intel Xeon).", "phonopy, phonon spectrum and thermal properties from given force constants (12 atoms): 10 s on 4 vCPUs (Intel Xeon).", "phonopy, phonon density of states from given force constants (12 atoms): 5 s on 4 vCPUs (Intel Xeon).", "phonopy, phonon dispersion from given force constants (12 atoms): 2 s on 4 vCPUs (Intel Xeon).", "Together these used 17 vCPU-hours."]}}